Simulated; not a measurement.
{"stack_from_the_bottom_up": "RuAl(110) | MoSi2(110)", "subject": "The electrical resistance and the adhesion of a clean, sharp join of two conductors, as at the floor of a via in a chip's wiring.", "series": ["Sharp joins with RuAl(110) (what changes is the other conductor, and with it the match of the lattices)", "Sharp joins with MoSi2(110) (what changes is the other conductor, and with it the match of the lattices)"], "method": {"structure": "Plane-wave PAW r²SCAN in our DFT code, at 0 K, with a smooth cutoff centred on 450 eV and no spin–orbit coupling. The slab has 230 atoms and 140 Å², with vacuum beyond it and a dipole correction. Its crystals share one plane lattice, at which each bulk was relaxed along the normal. Each lead's outer planes keep that bulk's spacing, and the upper ones move as one block. The rest was relaxed with 6 k-points in the plane and 0.2 eV of Gaussian smearing, without spin.", "search": "The learned potentials PET-MAD-XS and PET-MAD proposed forms, in 360 relaxations and short anneals. Those varied each crystal's translation and twin, and the number of each lead's atoms at its face (by whole formula units), which come from or go to its bulk. 2 of 2 independent searches ended within 0.01 J/m² of PET-MAD's lowest. r²SCAN relaxed 6 forms, and the lowest that kept both leads' crystals whole is given. The faces, their terminations and orientation, and the repeat were chosen, and not searched. The interfaces were kept sharp, so mixing and reaction weren't tried.", "resistance": "Landauer transmission at zero bias between two semi-infinite perfect crystals, from plane-wave PAW DFT in our DFT code, in r²SCAN, PBEsol and LAK (the meta-GGA of Lebeda, Aschebrock and Kümmel), all on one structure. The junction's potential comes from a slab of 460 atoms, with about 15 Å or more of each crystal, k-points that span 38 Å or more, a Gaussian smearing of 0.1 eV and no search for lower electronic states. Each crystal's potential comes from a bulk run of its own. The plane waves fade out smoothly around 450 eV in r²SCAN, 360 eV in PBEsol and 570 eV in LAK. The conductance per area, G, is averaged over the electrons' energies at 300 K, with the atoms at rest, and is summed over 38 inequivalent k-points in r²SCAN, on a fixed mesh of 12×6. With G₁ and G₂ the perfect crystals' ballistic conductances, the specific resistance is 1/G − (1/G₁ + 1/G₂)/2, a formula that takes the arriving electrons' directions to be randomised. 1 fΩ m² is 10⁻¹⁵ Ω m².", "adhesion": "The work of adhesion parts two materials. A bare lead is left with a perfect, pure face, for which any atoms come from or go to its bulk. Each half keeps the stack's plane lattice, and was shaken and relaxed by r²SCAN, with no search for reconstructions. The energies are single points with 14 k-points and 0.15 eV of smearing, extrapolated to none, each with a search for lower electronic states, which tries other magnetic orders in r²SCAN only. PBEsol and RPBE use r²SCAN's structures, scaled evenly to their own mean volume of the two leads."}, "checks_and_errors": {"resistance": "This method missed its lab check. On sharp joins of 27 pairs of elemental metals, the main method differed from the resistances measured in cold, mostly sputtered multilayers by a factor of 1.8 on average, with 16 too high, and several off by over threefold. A magnet counted by a quarter of the sum of its two spins' resistances. Without the 4 pairs that mix most in those samples the mean factor was 1.6. Where two pairs' measurements differ by over 75%, it ordered them rightly 83% of the time. Through a layer of h-BN it was many orders of magnitude under the one measurement, whose transferred sheet may not have been in clean contact. We found no usable measurement for a conducting liner, a residue or a compound's join. As a second code, SIESTA with TBtrans repeated 88 of our smaller junctions in PBEsol, on the same structures and by the same formula. Of those, 53 had a liner or residue, and 81 were drawn at random. It gave no result on 2 more. It hadn't finished 2 more. Our DFT code's whole resistance differed from SIESTA's by a median 1.9%, and by at most 17%.", "adhesion": "Works of adhesion missed our lab check, on 12 similar pairs, nearly all with Cu. Clean cells at 0 K differed from the measurements, most of which were made hot, by 99% of their size on average (10 too high).", "our_tests_of_these_stacks": "In 12 stacks, longer leads with refined k-points moved the resistance by under 4%, but by 9% through graphene. In eight, denser k-points moved the work by under 1%. Relaxing 4 Å more of each lead moved the work by up to 3%, and the resistance by up to 4% in six joins and by 5, 9 and 21% through three crystalline films. In 12 joins drawn at random, a search of twice the effort from another seed found a form over 0.01 J/m² lower once, by 0.02 J/m². Another orientation can change both values far more. ", "limits": "A real join is often rough, mixed or contaminated. A small repeat has no widely spaced misfit dislocations, and fixes the crystals' orientation and strain."}, "layers_in_r²SCAN": {"lower RuAl": {"crystal": "CsCl type", "surface_cells": 11, "principal_strains_in_the_plane_percent": [2.1, -1.0], "strain_along_the_normal_percent": -0.3}, "upper MoSi2": {"crystal": "C11b", "surface_cells": 8, "principal_strains_in_the_plane_percent": [1.0, -2.1], "strain_along_the_normal_percent": 0.3, "least_angle_between_its_closest_rows_and_those_of_the_crystal_below_deg": 13}, "atoms_added_to_the_lower_and_the_upper_lead's_perfect_face": [0, 0]}, "resistance": {"by_method": {"r²SCAN": {"specific_resistance_fOhm_m2": 11.0, "conductance_per_fOhm_m2": 0.06264, "perfect_crystal's_ballistic_conductance_per_fOhm_m2": {"lower RuAl": 1.35, "upper MoSi2": 0.109}, "percent_of_channels_reflected": {"lower RuAl": 95.4, "upper MoSi2": 42.8}, "percent_that_must_reflect_for_want_of_a_channel_at_the_same_wavevector_of_this_cell": {"lower RuAl": 92.0, "upper MoSi2": 1.0}, "change_in_the_resistance_on_every_other_k_point_percent": -1.6}, "PBEsol": {"specific_resistance_fOhm_m2": 9.96, "conductance_per_fOhm_m2": 0.06826, "perfect_crystal's_ballistic_conductance_per_fOhm_m2": {"lower RuAl": 1.35, "upper MoSi2": 0.116}, "percent_of_channels_reflected": {"lower RuAl": 95.0, "upper MoSi2": 41.1}, "percent_that_must_reflect_for_want_of_a_channel_at_the_same_wavevector_of_this_cell": {"lower RuAl": 92.0, "upper MoSi2": 1.0}, "change_in_the_resistance_on_every_other_k_point_percent": 0.4}, "LAK": {"specific_resistance_fOhm_m2": 12.2, "conductance_per_fOhm_m2": 0.05718, "perfect_crystal's_ballistic_conductance_per_fOhm_m2": {"lower RuAl": 1.34, "upper MoSi2": 0.102}, "percent_of_channels_reflected": {"lower RuAl": 95.7, "upper MoSi2": 44.0}, "percent_that_must_reflect_for_want_of_a_channel_at_the_same_wavevector_of_this_cell": {"lower RuAl": 92.0, "upper MoSi2": 0.0}, "change_in_the_resistance_on_every_other_k_point_percent": -3.1}}, "range_across_methods_as_percent_of_their_mean": 20.4, "what_it_adds_to_a_via_of_10_by_10_nm_in_r²SCAN_ohm": 110, "specific_resistance_if_the_join_scattered_every_electron_at_random_from_r²SCAN's_leads_fOhm_m2": 4.94}, "adhesion": {"lower RuAl | upper MoSi2": {"work_of_adhesion_J_m2": {"r²SCAN": 3.69, "PBEsol": 3.93, "RPBE": 3.13}, "work_functions_of_the_parted_faces_in_r²SCAN_eV": {"lower half": 4.76, "upper half": 4.11}}}, "with_copper_for_comparison": {"Cu(111) | RuAl(110)": {"specific_resistance_fOhm_m2": {"r²SCAN": 1.05, "PBEsol": 1.0, "LDA": 0.997}, "work_of_adhesion_J_m2": {"r²SCAN": 3.15, "PBEsol": 3.33, "RPBE": 2.43}, "notes": ["r²SCAN's resistance is with spin, and with moments of up to 0.3 μB at or near the join. Without spin the same structure has 1.02 fΩ m² (4% less). PBEsol and LDA lost those moments, which may be an artefact of r²SCAN, so the value without spin is the one to compare across methods."]}, "Cu(111) | MoSi2(110)": {"specific_resistance_fOhm_m2": {"r²SCAN": 14.8, "PBEsol": 13.5, "LAK": 16.3}, "work_of_adhesion_J_m2": {"r²SCAN": 2.84, "PBEsol": 3.14, "RPBE": 2.22}}}, "bonds_and_charges_in_r²SCAN": {"lower RuAl | upper MoSi2": {"spacing_of_the_two_first_layers_A": 2.3, "their_ranges_of_heights_A": [0.47, 0.4], "pairs_of_the_two_materials": {"Al-Si": {"shortest_A": 2.61, "within_2.78_A": {"per_nm2": 5.7, "mean_A": 2.64}}, "Al-Mo": {"shortest_A": 2.66, "within_3.19_A": {"per_nm2": 5.7, "mean_A": 2.81}}, "Ru-Si": {"shortest_A": 2.31, "within_3.07_A": {"per_nm2": 15.7, "mean_A": 2.61}}, "Ru-Mo": {"shortest_A": 2.54, "within_3.48_A": {"per_nm2": 14.3, "mean_A": 3.07}}}, "atoms_at_the_interface": {"lower RuAl": {"Al": {"atoms": 11, "mean_bader_charge_e": 1.98, "mean_hirshfeld_moment_muB": 0.0}, "Ru": {"atoms": 11, "mean_bader_charge_e": -1.71, "mean_hirshfeld_moment_muB": 0.0}}, "upper MoSi2": {"Mo": {"atoms": 8, "mean_bader_charge_e": 0.09, "mean_hirshfeld_moment_muB": 0.0}, "Si": {"atoms": 16, "mean_bader_charge_e": -0.02, "mean_hirshfeld_moment_muB": 0.0}}}}, "the leads' deeper relaxed planes": {"lower RuAl": {"Al": {"atoms": 22, "mean_bader_charge_e": 2.09, "mean_hirshfeld_moment_muB": 0.0}, "Ru": {"atoms": 22, "mean_bader_charge_e": -2.24, "mean_hirshfeld_moment_muB": -0.03}}, "upper MoSi2": {"Mo": {"atoms": 16, "mean_bader_charge_e": 0.15, "mean_hirshfeld_moment_muB": 0.0}, "Si": {"atoms": 32, "mean_bader_charge_e": -0.07, "mean_hirshfeld_moment_muB": 0.0}}}, "net_bader_charge_e_per_nm2": {"lower RuAl": -0.4, "upper MoSi2": 0.4}}, "notes": ["In r²SCAN, PBEsol and LAK: a crystal has few channels. ", "r²SCAN found moments of up to 0.4 μB in the stack and 0.5 μB in the lower half, counting the slab's far faces. The other methods' single points lost them, so those moments may be an artefact of r²SCAN."], "structure": {"about": "The relaxed slab. Its first 44 atoms and its next 48 are perfect crystal, which the lower and the upper lead continue.", "cell_A": [[8.9919, 0.0, 0.0], [0.5185, 15.5707, 0.0], [0.0, 0.0, 33.0]], "atoms_A": [["Al", 2.476, 0.708, 8.603], ["Al", 7.034, 14.863, 8.603], ["Al", 2.083, 13.447, 8.603], ["Al", 6.123, 12.032, 8.603], ["Al", 1.171, 10.616, 8.603], ["Al", 5.211, 9.201, 8.603], ["Al", 0.259, 7.785, 8.603], ["Al", 4.299, 6.37, 8.603], ["Al", 8.339, 4.954, 8.603], ["Al", 3.388, 3.539, 8.603], ["Al", 7.428, 2.123, 8.603], ["Ru", 0.912, 2.831, 8.603], ["Ru", 4.952, 1.416, 8.603], ["Ru", 0.0, 0.0, 8.603], ["Ru", 4.559, 14.155, 8.603], ["Ru", 8.599, 12.74, 8.603], ["Ru", 3.647, 11.324, 8.603], ["Ru", 7.687, 9.909, 8.603], ["Ru", 2.735, 8.493, 8.603], ["Ru", 6.775, 7.078, 8.603], ["Ru", 1.823, 5.662, 8.603], ["Ru", 5.864, 4.247, 8.603], ["Al", 0.456, 1.416, 6.5], ["Al", 4.496, 0.0, 6.5], ["Al", 9.055, 14.155, 6.5], ["Al", 4.103, 12.74, 6.5], ["Al", 8.143, 11.324, 6.5], ["Al", 3.191, 9.909, 6.5], ["Al", 7.231, 8.493, 6.5], ["Al", 2.279, 7.078, 6.5], ["Al", 6.319, 5.662, 6.5], ["Al", 1.368, 4.247, 6.5], ["Al", 5.408, 2.831, 6.5], ["Ru", 7.884, 3.539, 6.5], ["Ru", 2.932, 2.123, 6.5], ["Ru", 6.972, 0.708, 6.5], ["Ru", 2.539, 14.863, 6.5], ["Ru", 6.579, 13.447, 6.5], ["Ru", 1.627, 12.032, 6.5], ["Ru", 5.667, 10.616, 6.5], ["Ru", 0.715, 9.201, 6.5], ["Ru", 4.755, 7.785, 6.5], ["Ru", 8.795, 6.37, 6.5], ["Ru", 3.843, 4.954, 6.5], ["Mo", 2.178, 10.261, 24.025], ["Mo", 4.555, 14.153, 24.025], ["Mo", 6.414, 2.475, 24.025], ["Mo", 8.792, 6.368, 24.025], ["Mo", 4.296, 6.368, 24.025], ["Mo", 6.674, 10.261, 24.025], ["Mo", 9.051, 14.153, 24.025], ["Mo", 1.918, 2.475, 24.025], ["Si", 4.456, 11.563, 24.025], ["Si", 6.834, 15.455, 24.025], ["Si", 8.693, 3.777, 24.025], ["Si", 2.079, 7.67, 24.025], ["Si", 6.575, 7.67, 24.025], ["Si", 8.952, 11.563, 24.025], ["Si", 2.338, 15.455, 24.025], ["Si", 4.197, 3.777, 24.025], ["Si", 4.395, 8.959, 24.025], ["Si", 6.773, 12.851, 24.025], ["Si", 8.632, 1.173, 24.025], ["Si", 2.017, 5.066, 24.025], ["Si", 6.513, 5.066, 24.025], ["Si", 8.891, 8.959, 24.025], ["Si", 2.277, 12.851, 24.025], ["Si", 4.136, 1.173, 24.025], ["Mo", 0.989, 8.314, 26.295], ["Mo", 3.366, 12.207, 26.295], ["Mo", 5.226, 0.529, 26.295], ["Mo", 7.603, 4.422, 26.295], ["Mo", 3.107, 4.422, 26.295], ["Mo", 5.485, 8.314, 26.295], ["Mo", 7.862, 12.207, 26.295], ["Mo", 0.73, 0.529, 26.295], ["Si", 3.267, 9.616, 26.295], ["Si", 5.645, 13.509, 26.295], ["Si", 7.504, 1.831, 26.295], ["Si", 0.89, 5.724, 26.295], ["Si", 5.386, 5.724, 26.295], ["Si", 7.763, 9.616, 26.295], ["Si", 1.149, 13.509, 26.295], ["Si", 3.008, 1.831, 26.295], ["Si", 3.206, 7.012, 26.295], ["Si", 5.584, 10.905, 26.295], ["Si", 7.961, 14.798, 26.295], ["Si", 0.829, 3.12, 26.295], ["Si", 5.325, 3.12, 26.295], ["Si", 7.702, 7.012, 26.295], ["Si", 1.088, 10.905, 26.295], ["Si", 3.466, 14.798, 26.295], ["Al", 9.055, 14.156, 14.745], ["Al", 4.147, 12.745, 14.749], ["Al", 8.056, 11.344, 14.693], ["Al", 3.117, 9.989, 14.815], ["Al", 7.156, 8.443, 14.807], ["Al", 2.151, 7.159, 14.78], ["Al", 6.447, 5.582, 14.78], ["Al", 1.442, 4.296, 14.808], ["Al", 5.483, 2.752, 14.814], ["Al", 0.543, 1.396, 14.693], ["Al", 4.452, -0.004, 14.748], ["Ru", 7.164, 0.7, 15.11], ["Ru", 2.521, 14.687, 15.096], ["Ru", 6.595, 13.623, 15.098], ["Ru", 1.433, 12.039, 15.111], ["Ru", 5.663, 10.64, 15.135], ["Ru", 0.625, 9.262, 14.921], ["Ru", 4.629, 7.703, 15.005], ["Ru", 8.794, 6.37, 15.158], ["Ru", 3.97, 5.037, 15.008], ["Ru", 7.975, 3.477, 14.921], ["Ru", 2.938, 2.101, 15.135], ["Al", 7.032, 14.885, 12.802], ["Al", 2.085, 13.426, 12.802], ["Al", 6.108, 12.061, 12.849], ["Al", 1.118, 10.657, 12.792], ["Al", 5.161, 9.192, 12.864], ["Al", 9.206, 7.772, 12.821], ["Al", 4.299, 6.37, 12.743], ["Al", 8.385, 4.967, 12.822], ["Al", 3.438, 3.548, 12.864], ["Al", 7.48, 2.083, 12.792], ["Al", 2.491, 0.679, 12.849], ["Ru", 4.967, 1.421, 12.806], ["Ru", 0.545, 15.55, 12.753], ["Ru", 4.558, 14.155, 12.784], ["Ru", 8.572, 12.761, 12.753], ["Ru", 3.632, 11.319, 12.807], ["Ru", 7.622, 9.896, 12.774], ["Ru", 2.684, 8.535, 12.802], ["Ru", 6.735, 7.063, 12.807], ["Ru", 1.863, 5.677, 12.808], ["Ru", 5.914, 4.205, 12.802], ["Ru", 0.978, 2.844, 12.775], ["Al", 4.507, 0.002, 10.685], ["Al", 9.054, 14.155, 10.659], ["Al", 4.091, 12.738, 10.685], ["Al", 8.132, 11.319, 10.677], ["Al", 3.174, 9.914, 10.684], ["Al", 7.222, 8.475, 10.683], ["Al", 2.281, 7.085, 10.687], ["Al", 6.317, 5.655, 10.687], ["Al", 1.377, 4.265, 10.683], ["Al", 5.425, 2.826, 10.683], ["Al", 0.467, 1.421, 10.677], ["Ru", 2.947, 2.122, 10.717], ["Ru", 6.976, 0.708, 10.7], ["Ru", 2.548, 14.871, 10.697], ["Ru", 6.569, 13.439, 10.697], ["Ru", 1.622, 12.032, 10.7], ["Ru", 5.652, 10.618, 10.717], ["Ru", 0.697, 9.199, 10.705], ["Ru", 4.75, 7.805, 10.7], ["Ru", 8.795, 6.37, 10.712], ["Ru", 3.848, 4.935, 10.7], ["Ru", 7.901, 3.54, 10.705], ["Mo", 5.193, 0.586, 17.237], ["Mo", 7.552, 4.484, 17.267], ["Mo", 1.041, 8.252, 17.268], ["Mo", 3.402, 12.152, 17.237], ["Mo", 7.859, 12.161, 17.225], ["Mo", 0.736, 0.577, 17.225], ["Mo", 3.067, 4.364, 17.289], ["Mo", 5.525, 8.374, 17.287], ["Si", 7.525, 1.976, 17.028], ["Si", 0.898, 5.704, 17.198], ["Si", 3.293, 9.56, 17.391], ["Si", 5.597, 13.409, 17.206], ["Si", 1.24, 13.514, 17.072], ["Si", 3.003, 1.794, 17.423], ["Si", 5.357, 5.776, 17.146], ["Si", 7.778, 9.636, 17.104], ["Si", 7.874, 14.795, 17.071], ["Si", 0.816, 3.103, 17.102], ["Si", 3.237, 6.961, 17.146], ["Si", 5.591, 10.943, 17.424], ["Si", 1.069, 10.761, 17.027], ["Si", 3.516, 14.898, 17.207], ["Si", 5.299, 3.177, 17.39], ["Si", 7.696, 7.033, 17.198], ["Mo", 4.556, 14.154, 19.474], ["Mo", 6.413, 2.47, 19.514], ["Mo", 8.793, 6.369, 19.5], ["Mo", 2.181, 10.268, 19.515], ["Mo", 6.696, 10.262, 19.528], ["Mo", 9.052, 14.154, 19.42], ["Mo", 1.898, 2.476, 19.528], ["Mo", 4.297, 6.369, 19.502], ["Si", 6.845, 15.455, 19.418], ["Si", 8.682, 3.781, 19.469], ["Si", 2.087, 7.66, 19.498], ["Si", 4.449, 11.57, 19.533], ["Si", 8.977, 11.562, 19.421], ["Si", 2.322, 15.449, 19.45], ["Si", 4.185, 3.786, 19.542], ["Si", 6.589, 7.669, 19.493], ["Si", 6.791, 12.859, 19.45], ["Si", 8.609, 1.175, 19.421], ["Si", 2.004, 5.068, 19.494], ["Si", 4.408, 8.952, 19.543], ["Si", 8.904, 8.956, 19.47], ["Si", 2.268, 12.853, 19.418], ["Si", 4.145, 1.167, 19.533], ["Si", 6.507, 5.077, 19.498], ["Mo", 3.364, 12.215, 21.764], ["Mo", 5.229, 0.522, 21.763], ["Mo", 7.602, 4.423, 21.77], ["Mo", 0.991, 8.314, 21.77], ["Mo", 5.487, 8.311, 21.778], ["Mo", 7.868, 12.21, 21.753], ["Mo", 0.725, 0.526, 21.753], ["Mo", 3.106, 4.426, 21.778], ["Si", 5.652, 13.511, 21.743], ["Si", 7.509, 1.823, 21.751], ["Si", 0.889, 5.722, 21.752], ["Si", 3.267, 9.62, 21.761], ["Si", 7.778, 9.616, 21.764], ["Si", 1.146, 13.511, 21.718], ["Si", 3.002, 1.827, 21.758], ["Si", 5.389, 5.724, 21.759], ["Si", 5.591, 10.909, 21.758], ["Si", 7.965, 14.796, 21.718], ["Si", 0.814, 3.121, 21.764], ["Si", 3.204, 7.013, 21.759], ["Si", 7.704, 7.015, 21.752], ["Si", 1.084, 10.913, 21.751], ["Si", 3.46, 14.796, 21.743], ["Si", 5.326, 3.117, 21.761]]}, "run_times": ["r²SCAN relaxation of a bulk crystal, in our DFT code, 2 runs (2 to 3 atoms): 8 to 11 s each on 16 vCPUs (AMD EPYC).", "r²SCAN relaxation of the bulk crystals on their common plane lattice, in our DFT code (2 atoms): 100 s on 16 vCPUs (Intel Xeon).", "search for the stack's forms with the learned potentials PET-MAD-XS and PET-MAD, 2 runs (230 atoms): 955 to 1,111 s each on 16 vCPUs (Intel Xeon).", "r²SCAN relaxation of the stack, in our DFT code, 6 runs (227 to 230 atoms): 397 to 5,443 s each on 32 vCPUs (AMD EPYC, Intel Xeon).", "r²SCAN single point of a strained bulk crystal, in our DFT code, 2 runs (2 to 3 atoms): 56 to 118 s each on 16 vCPUs (Intel Xeon).", "r²SCAN single point, in our DFT code, 3 runs (110 to 230 atoms): 57 to 118 s each on one H100.", "r²SCAN relaxation of one of the parted halves, in our DFT code, 3 runs (110 to 120 atoms): 11 to 16 s each on one H100.", "r²SCAN single point, in our DFT code (110 atoms): 1,771 s on 32 vCPUs (Intel Xeon).", "PBEsol relaxation of a bulk crystal, in our DFT code, 2 runs (2 to 3 atoms): 9 to 13 s each on 16 vCPUs (AMD EPYC).", "PBEsol single point, in our DFT code, 3 runs (110 to 230 atoms): 17 to 36 s each on one H100.", "RPBE relaxation of a bulk crystal, in our DFT code, 2 runs (2 to 3 atoms): 11 to 14 s each on 16 vCPUs (AMD EPYC).", "RPBE single point, in our DFT code, 3 runs (110 to 230 atoms): 21 to 35 s each on one H100.", "r²SCAN transmission in our DFT code (460 atoms): 255 s on one H100.", "PBEsol transmission in our DFT code (460 atoms): 189 s on one H100.", "LAK transmission in our DFT code (460 atoms): 595 s on one H100."]}